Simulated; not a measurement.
{"formula": "Zn5Se4S", "space_group": "R3m", "property": "elastic stiffness", "method": {"name": "r²SCAN, from the stresses under strains of about 1% with the atoms relaxed, at 0 K", "program": "dft", "known_error": "In our tests of r²SCAN on semiconductors and insulators without moments, the bulk modulus was typically 6% from the measured one (167 crystals), and the shear modulus 4%, mostly too high (57)."}, "notes": ["The constants are the independent ones, in Voigt's notation, with x along a and y in the plane of a and b.", "The first three moduli are a polycrystal's, as Hill's means of Reuss's and Voigt's bounds, and they give the sound speeds and the Debye temperature. The hydrostatic bulk modulus is a single crystal's, in the limit of zero pressure. The minimum conductivity is Cahill's estimate of what vibrations alone would carry in the same solid fully disordered, at high temperature, and isn't the crystal's.", "An elastically stable crystal can still have unstable vibrations.", "The remaining notes are on the crystal's structure and ground state.", "The gap in r²SCAN is typically 20 to 30% too narrow, by our tests."], "values": {"bulk_modulus_GPa": 67.5, "shear_modulus_GPa": 31.0, "young_modulus_GPa": 80.7, "poisson_ratio": 0.3, "elastically_stable": true, "elastic_constants_GPa": {"C11": 117, "C12": 46.6, "C13": 39.0, "C33": 125, "C44": 27.0, "C14": -11.2}, "density_g_per_cm3": 5.08, "hydrostatic_bulk_modulus_GPa": 67.5, "bulk_modulus_bounds_GPa": [67.5, 67.5], "shear_modulus_bounds_GPa": [28.7, 33.4], "universal_anisotropy_index": 0.83, "bulk_over_shear_modulus": 2.18, "young_moduli_along_x_y_z_GPa": [84.5, 84.5, 107], "linear_compressibilities_along_x_y_z_per_TPa": [4.96, 4.96, 4.89], "longitudinal_sound_speed_km_per_s": 4.63, "transverse_sound_speed_km_per_s": 2.47, "mean_sound_speed_km_per_s": 2.76, "debye_temperature_K": 293, "minimum_lattice_thermal_conductivity_W_per_m_K": 0.68}, "structure": {"cell": {"a": 3.967, "c": 48.601}, "sites": [["Zn", "3a", 0, 0, 0], ["Zn", "3a", 0, 0, 0.1978], ["Zn", "3a", 0, 0, 0.3956], ["Zn", "3a", 0, 0, 0.5988], ["Zn", "3a", 0, 0, 0.7968], ["Se", "3a", 0, 0, 0.1474], ["Se", "3a", 0, 0, 0.5484], ["Se", "3a", 0, 0, 0.7464], ["Se", "3a", 0, 0, 0.9494], ["S", "3a", 0, 0, 0.3476]], "relaxed_in": "r²SCAN", "starting_structure": "a calculated one from the Materials Project"}, "ground_state": {"method": "r²SCAN", "program": "dft", "energy_above_hull_meV_per_atom": 8, "magnetic_order": "none"}, "run_times": {"this_property": ["r²SCAN relaxation in a fixed cell for the elastic constants, 4 runs (10 atoms, 100 k-points): from 19 s (3 steps) to 37 s (5 steps) on 16 vCPUs (AMD EPYC), summing to 1.8 min."]}}